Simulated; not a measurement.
{"formula": "Sr2MnInSe5", "space_group": "Cmc2_1", "property": "magnetic ground state among collinear orders", "method": {"name": "r²SCAN+rVV10", "program": "dft", "known_error": "On metals of V to Ni other than oxides and halides in our tests, it told rightly whether a magnet has a net moment or is an antiferromagnet in 82 of 96, made strong magnets' net moments 14% too large on average, and gave moments to 13 of 22 that have no magnetic order. Its competing phases and elements may have used any of our builds. Put on one zero, their energies agreed within 0.13 meV per atom in nine of ten, but about one magnetic run in fifty ended in another state."}, "notes": ["The moments are spins alone, and a site's is that within a sphere whose radius is about 0.4 of its atom's shortest bond.", "A label such as Se2 counts that element's sites, in the structure's order.", "The polarisation is averaged over about 0.1 eV.", "Without a U, r²SCAN+rVV10 can turn an insulating sulfide or selenide with moments into a metal, as r²SCAN did GaV₄S₈ in our tests, though most such metals had no gap in HSE06 either.", "r²SCAN+rVV10 can give a metal moments that are too large, or that the real one lacks, and can choose the wrong order."], "caution": "Some of these results are doubtful; see the notes after them.", "structure": {"cell": {"a": 4.059, "b": 18.279, "c": 12.868}, "sites": [["Sr", "4a", 0, 0.1042, 0], ["Sr", "4a", 0, 0.1299, 0.3535], ["Mn", "4a", 0, 0.228, 0.6268], ["In", "4a", 0, 0.4364, 0.2132], ["Se", "4a", 0, 0.059, 0.592], ["Se", "4a", 0, 0.2729, 0.9939], ["Se", "4a", 0, 0.2939, 0.2555], ["Se", "4a", 0, 0.3662, 0.669], ["Se", "4a", 0, 0.4975, 0.3881]], "relaxed_in": "r²SCAN+rVV10", "starting_structure": "a calculated one from the Alexandria database"}, "values": {"magnetic_order": "ferromagnetic", "kind_of_order_is_decided_in_this_method": true, "net_moment_μB_per_formula_unit": 4.0, "magnetisation_T": 0.2, "site_moments_μB": {"Mn": 4.07, "Se2": -0.15, "Se3": -0.16}, "spin_polarisation_at_fermi_level_percent": 100, "whole_band_gap_of_the_insulating_spin_eV": 1.79, "list_of_orders": [{"order": "parallel spins", "energy_meV_per_magnetic_atom": 0}, {"order": "spins opposed in none of the Mn–Mn pairs at 4.06 Å, none at 6.79 Å and half at 9.36 Å", "energy_meV_per_magnetic_atom": 7.1}, {"order": "spins opposed in none of the Mn–Mn pairs at 4.06 Å, none at 6.79 Å and all at 9.36 Å", "energy_meV_per_magnetic_atom": 16.4}, {"order": "spins opposed in none of the Mn–Mn pairs at 4.06 Å, half at 6.79 Å and none at 9.36 Å", "energy_meV_per_magnetic_atom": 22}, {"order": "spins opposed in all of the Mn–Mn pairs at 4.06 Å, half at 6.79 Å and half at 9.36 Å", "energy_meV_per_magnetic_atom": 34}]}, "ground_state": {"method": "r²SCAN+rVV10", "program": "dft", "energy_above_hull_meV_per_atom": 73}, "notes_on_the_results": {"notes": ["By their coarse meshes of k-points, the list's energies can be several meV off.", "This is the lowest state found from eight collinear starts. The list's distances and energies, per Mn, are from rougher runs with fewer k-points, on the structure relaxed from parallel spins. With the two compared states relaxed and with the full k-points, the best other state of short period (spins opposed in none of the pairs at 4.06 Å, none at 6.79 Å and all at 9.36 Å) lies 10.7 meV per Mn higher. An order that turns over less often, as with two layers up and two down, or unevenly, as with one spin in four, lies closer to parallel spins, at +6.8 meV per Mn with the full k-points, but isn't counted as the best other state. The list leaves out further states, from +38 up.", "It is a half-metal, with its gap in the minority spin."]}}